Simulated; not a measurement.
{"formula": "Sr2NdSbO6", "space_group": "P2_1/c", "property": "quasiparticle band gap", "method": {"name": "G₀W₀ from r²SCAN, without phonons or spin–orbit coupling, but for the values that name the coupling", "program": "our DFT code", "known_error": "In our tests on five crystals with 4f electrons in the core, to which it gave 4 to 7 eV, G₀W₀ from r²SCAN lay 0.4 to 2.2 eV above the measured gap, mostly an edge of absorption, which real 4f levels can lower."}, "notes": ["The 4f electrons of Nd are held in the core, so this is the gap between the other bands, and any 4f level inside it is missed. There is no harder PAW file with that core, so every run has the usual one for Nd.", "Spin–orbit coupling on Sb can narrow the gap by tenths of an eV or more where its p or d states form a band edge, above all a degenerate one.", "Excitons absorb light below this gap: by some tens of meV in a covalent semiconductor, by up to several tenths of an eV in an oxide, and by 1 to 4 eV where molecular ions or separate groups, such as NO₂⁻ or VO₄³⁻, hold them.", "Our DFT code gives the quasiparticle levels, and our own scripts extrapolate them in plane waves and k-points and interpolate them onto a denser mesh of k-points.", "Coordinates of k are in the reciprocal axes of the conventional cell.", "The remaining notes are on the crystal's structure and ground state.", "Nd is calculated as trivalent, with its 4f electrons held in the core, so their moment and levels are left out. Its PAW file is pslibrary's, regenerated with an added f projector that was set by agreement with VASP.", "The ground state's values with spin–orbit coupling are our DFT code's without it, plus the changes that VASP finds in r²SCAN, since our DFT code can't add it with our PAW files that hold 4f electrons in the core."], "caution": "The crystal's structure or ground state is in some doubt; see the notes after the results.", "values": {"band_gap_eV": 6.21, "gap_type": "indirect", "valence_top_at": "zone-boundary point k = (0, 0.5, 0.5)", "conduction_bottom_at": "Γ", "least_direct_gap_eV": 6.35, "least_direct_gap_at": "Γ", "numerical_error_eV": 0.07, "quasiparticle_weight_at_valence_top": 0.77, "quasiparticle_weight_at_conduction_bottom": 0.84, "gap_between_the_same_states_in_r²SCAN_eV": 4.57, "gap_between_the_same_states_with_bare_exchange_eV": 14.1, "band_gap_with_spin_orbit_eV": 6.19, "least_direct_gap_with_spin_orbit_eV": 6.35}, "structure": {"cell": {"a": 5.883, "b": 6, "c": 10.21, "beta": 124.8}, "sites": [["Sr", "4e", 0.2612, 0.0418, 0.75], ["Nd", "2a", 0, 0, 0], ["Sb", "2d", 0.5, 0, 0.5], ["O", "4e", 0.1817, 0.0314, 0.2716], ["O", "4e", 0.2735, 0.6894, 0.045], ["O", "4e", 0.3669, 0.2281, 0.0513]], "relaxed_in": "r²SCAN", "starting_structure": "a calculated one from the Open Quantum Materials Database"}, "ground_state": {"method": "r²SCAN", "program": "our DFT code", "energy_above_hull_meV_per_atom": 0, "band_gap_eV": 4.51, "band_gap_with_spin_orbit_eV": 4.49, "magnetic_order_without_4f_moments": "none"}, "notes_on_the_results": {"notes": ["On 18 k-points, with the screening and the empty bands cut off at 100 eV, G₀W₀'s gap is an unconverged 5.88 eV. Extrapolating the mesh, from 8 and 18 points, changes that by 0.00 eV. Extrapolating the basis, by runs with harder PAW files and cutoffs of up to 260 eV on a coarser mesh, and by a remainder that is fitted to higher cutoffs in small cells, changes it by +0.33 eV. An edge lies between the mesh's points, where the correction is interpolated. The numerical error is about ±0.07 eV, mostly from the basis.", "The gap with spin–orbit coupling is G₀W₀'s, less the 0.02 eV that the coupling takes from the gap in VASP's r²SCAN on this structure. That is only an estimate. The least direct gap with it is estimated in the same way. The coupling can't be added in our DFT code, since our PAW files with 4f electrons in the core are only scalar-relativistic.", "The remaining notes are on the crystal's structure and ground state.", "Learned potentials relaxed some other structures of this formula and put them higher, and DFT didn't calculate them, so one may still be lower."]}, "run_times": {"this_property": ["Our DFT code, G₀W₀@r²SCAN quasiparticle energies with their ground state, 4 runs (20 atoms): from 25 s (2 k-points, 754 bands, 100 eV screening cutoff) to 1.8 min (8 k-points, 754 bands, 100 eV screening cutoff) on 4 vCPUs (Intel Xeon), summing to 4.9 min.", "Our DFT code, G₀W₀@r²SCAN quasiparticle energies with their ground state, 2 runs (20 atoms): 38 s (18 k-points, 754 bands, 100 eV screening cutoff) and 77 s (2 k-points, 2,905 bands, 260 eV screening cutoff) on 16 vCPUs (Intel Xeon).", "Our DFT code, r²SCAN single point with band energies (20 atoms, 36 k-points, bands at 7 k-points): 19 s on 4 vCPUs (Intel Xeon).", "Together these used 52 vCPU-minutes."]}}